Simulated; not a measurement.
{"formula": "Sr(OH)Br", "space_group": "C2/m", "property": "large polarons", "method": {"name": "r²SCAN, by Fröhlich's model and Feynman's solution of it, from the band masses, the Born charges and the vibrations at Γ", "program": "dft", "known_error": "In our tests on six simple semiconductors and halides, the electrons' coupling lay within 20% of the value that follows from measurements in five (listed by Devreese, arXiv:cond-mat/0004497) and was half of it in CuCl (whose measured phonon we took from memory), and holes, edges of d or f bands and compounds of Pb, Bi or Po weren't tested."}, "notes": ["Spin–orbit coupling is left out. Where an edge is made of the levels of Br, other than s levels, it can change that carrier's mass severalfold, and the other values change with the mass.", "Masses are in electron masses, at the polar phonons' energy from each band edge, and α is the Fröhlich coupling. The model leaves out short-range forces, which can trap a carrier whatever its α.", "Here k is in the reciprocal vectors of the cell that is given.", "The remaining notes are on the crystal's structure and ground state.", "The gap in r²SCAN is typically 20 to 30% too narrow, by our tests."], "caution": "Some of these results are doubtful; see the notes after them.", "values": {"electron_frohlich_coupling": 2.75, "electron_polaron_binding_meV": 88, "electron_polaron_mass_m_e": 0.66, "hole_frohlich_coupling": 6.84, "hole_polaron_binding_meV": null, "hole_polaron_mass_m_e": null, "mean_longitudinal_polar_phonon_meV": 31}, "structure": {"cell": {"a": 11.072, "b": 4.3, "c": 7.292, "beta": 106.85}, "sites": [["Sr", "4i", 0.1999, 0, 0.2733], ["O", "4i", 0.3503, 0, 0.5986], ["H", "4i", 0.4402, 0, 0.618], ["Br", "4i", 0.1072, 0, 0.8191]], "relaxed_in": "r²SCAN", "starting_structure": "a calculated one from the Materials Project"}, "ground_state": {"method": "r²SCAN", "program": "dft", "energy_above_hull_meV_per_atom": 0, "magnetic_order": "none"}, "notes_on_the_results": {"notes": ["ε∞ is 2.81 and ε₀ is 6.58, and 1/ε∞ − 1/ε₀, as a mean over directions, is 0.203. The longitudinal polar modes that screen most lie between 14 and 76 meV. One mean stands for them only roughly.", "Electrons, at Γ: the conductivity mass is 0.38, and α uses ⟨√m⟩² = 0.38. Summed over the polar modes, α is 2.75, and with a mean phonon of 31 meV the length √(ħ/2mω) is 18.1 Å. The polaron is bound by 88.4 meV, and its mass is 0.66.", "Holes, at a point near k = (0.13, 0, −0.24): the conductivity mass is 2.0, and α uses ⟨√m⟩² = 2.4. Summed over the polar modes, α is 6.84, and with a mean phonon of 31 meV the length √(ħ/2mω) is 7.2 Å. The polaron is bound by 244 meV, and its mass is 71. With the band's anisotropy, the coupling is taken to add to the polaron's mass as α = 8.13 would in a round band. By direction and band, the masses run from about 1.1 to 6.0 or more, so one mass stands for them only roughly. The polaron's binding and mass count as no value, since so strongly coupled a carrier may well trap itself and hop, which a large polaron's model doesn't describe."]}, "run_times": {"this_property": ["r²SCAN DFPT Γ-point phonons, permittivity and Born charges with their ground state (8 atoms, 72 k-points, further k-points of its own for the field's response): 16 s on 16 vCPUs (AMD EPYC).", "r²SCAN single point with band energies, 2 runs (8 atoms, 72 k-points): 6 s (bands at 1 k-point) and 11 s (bands at 105 k-points) on 4 vCPUs (Intel Xeon).", "r²SCAN single point with band energies (8 atoms, 72 k-points, bands at 197 k-points): 5 s on 16 vCPUs (AMD EPYC).", "Together these used 6.7 vCPU-minutes."]}}